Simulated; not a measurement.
{"subject": "Segregation of Mg to the coincidence interface of Cu(111) with two sheets of graphene", "series": ["Guests at the coincidence interface of Cu(111) with two sheets of graphene, in which the guest changes", "Mg at the interfaces of Cu (fcc), in which the other material or the faces that meet changes"], "method": "Plane-wave PAW r²SCAN+rVV10, at a cutoff of 450 eV, with no spin–orbit coupling, zero-point energy or entropy. The periodic cell has 136 sites and one guest for every 0.66 nm² of the interface, 8.7 Å from its images. Its size is fixed, and its second interface, whose atoms are held, is 15.5 Å away across the Cu. The learned potential PET-MAD proposed forms at the interface from 23 starts. r²SCAN+rVV10 relaxed 6 of those forms, mostly the likeliest to be lowest. The perfect crystal, in a cell of 108 sites, was searched likewise. The starts had the guest both on sites and in holes, and an atom that it replaces goes to the perfect crystal. A guest beside a vacancy wasn't tried, and a large one may lie lower there. Nor was it tried on the sites of the C or inside that, where it may lie lower. Relaxations ran to 0.015 eV/Å, looser than the program's default, on 6 k-points with a Gaussian smearing of 0.25 eV. Each energy is a single point on 36 k-points, at a smearing of 0.15 eV, with a search for lower electronic states, extrapolated to no smearing. In those the program solves a few k-points and interpolates to the rest, which isn't its default, and the search's trials take a coarser mesh. The other cells' meshes are about as dense. The other methods are such single points on r²SCAN+rVV10's lowest structures, scaled to their own volume of Cu: rev-vdW-DF2 (390 eV, lengths × 1.0138) and RPBE+D4 (390 eV, lengths × 0.998). Neighbours are an element's atoms up to 1.25 times as far as its nearest. A segregation energy is a form's energy less that of the guest's lowest form in the perfect crystal, so a negative one means that the interface binds it. Whether the guest would dissolve or precipitate isn't tested.", "known_errors": "In our tests on 6 cases at interfaces, twice the area moved the lowest segregation energy by 0.04 eV on average (8% of the mean size, and at most 0.11 eV), and the change in the work of separation by 0.07 eV on average (8% of the mean size, and at most 0.18 eV). Harder searches on other potentials found a form over 0.05 eV lower, in the bulk or at the interface, in none of 20 random cases, and on the faces in 4 of 20. None of those tests had a compound wire or SiO2. ", "lab_check": "Too few measurements could be compared to pass or fail our segregation energies at interfaces. Against the only one, a loosely measured enthalpy at Al's interface with Al₂O₃, r²SCAN bound the guest too weakly, by 57% of the measured size.", "clean_interface": {"method": "r²SCAN+rVV10", "surface_cells_of_wire_and_partner": [12, 13], "angle_between_their_shortest_lattice_vectors_deg": 16.1, "wire_strain_percent": 0, "partner_principal_strains_percent": [-1.5, -1.5], "wire_thickness_A": 15.5, "partner_thickness_A": 6.6, "wire_atoms_in_a_full_layer": 12, "wire_atoms_added_at_the_interface": 0, "wires_outer_layers": [{"atoms": 12, "spacing_from_the_partners_first_layer_A": 3.26}], "pairs_across_the_interface": {"Cu-C": {"shortest_A": 3.28}}, "work_of_separation_J_m2": 0.49, "work_of_parting_one_layer_within_the_wire_J_m2": 3.25, "found_by": "learned potentials' searches over translations and the number of the wire's atoms, with the lowest forms relaxed in r²SCAN+rVV10. The orientation and termination were chosen, and the interface was kept sharp."}, "doubts": ["Some of these results are doubtful; see the notes after them."], "in_the_perfect_crystal": [{"form": "in place of Cu", "r²SCAN+rVV10": {"site_without_the_guest": {"neighbours": "12 Cu at a mean 2.52 Å", "Voronoi_volume_A3": 11.3}, "guest_to_neighbours_A": {"Cu": [2.57, 2.57, 2.57, 2.57, 2.57, 2.57, 2.57, 2.57, 2.57, 2.57, 2.57, 2.57]}, "guest_Voronoi_volume_A3": 12.0, "largest_move_of_the_host_A": 0.05, "guest_Bader_charge_e": 1.59}}], "at_the_interface": [{"form": "in place of Cu, 1.6 Å from the plane (the roomiest site)", "such_places_per_nm2": 4.56, "r²SCAN+rVV10": {"site_without_the_guest": {"neighbours": "9 Cu at a mean 2.51 Å and 8 C at a mean 3.72 Å", "Voronoi_volume_A3": 14.2}, "guest_off_that_site_A": 0.51, "guest_to_neighbours_A": {"Cu": [2.62, 2.62, 2.62, 2.63, 2.63, 2.63, 2.91, 2.91, 2.91], "C": [2.81, 2.99, 3.15, 3.29, 3.45]}, "guest_Voronoi_volume_A3": 16.0, "largest_move_of_the_host_A": 0.07, "guest_Bader_charge_e": 1.55, "segregation_energy_eV": -0.54}}, {"form": "in place of Cu, 1.6 Å from the plane", "such_places_per_nm2": 4.56, "r²SCAN+rVV10": {"site_without_the_guest": {"neighbours": "9 Cu at a mean 2.51 Å and 8 C at a mean 3.72 Å", "Voronoi_volume_A3": 14.2}, "guest_off_that_site_A": 0.51, "guest_to_neighbours_A": {"Cu": [2.62, 2.62, 2.62, 2.62, 2.63, 2.63, 2.91, 2.91, 2.91], "C": [2.82, 2.97, 3.17, 3.3, 3.43]}, "guest_Voronoi_volume_A3": 16.0, "largest_move_of_the_host_A": 0.08, "guest_Bader_charge_e": 1.55, "segregation_energy_eV": -0.54}}, {"form": "in place of Cu, 1.6 Å from the plane", "such_places_per_nm2": 4.56, "r²SCAN+rVV10": {"site_without_the_guest": {"neighbours": "9 Cu at a mean 2.51 Å and 8 C at a mean 3.69 Å", "Voronoi_volume_A3": 14.2}, "guest_off_that_site_A": 0.51, "guest_to_neighbours_A": {"Cu": [2.62, 2.62, 2.62, 2.63, 2.63, 2.63, 2.9, 2.91, 2.91], "C": [2.89, 2.91, 3.23, 3.27, 3.47, 3.5, 3.56, 3.58]}, "guest_Voronoi_volume_A3": 15.9, "largest_move_of_the_host_A": 0.08, "guest_Bader_charge_e": 1.55, "segregation_energy_eV": -0.53}}, {"form": "in place of Cu, 1.6 Å from the plane", "such_places_per_nm2": 4.56, "r²SCAN+rVV10": {"site_without_the_guest": {"neighbours": "9 Cu at a mean 2.51 Å and 8 C at a mean 3.70 Å", "Voronoi_volume_A3": 14.2}, "guest_off_that_site_A": 0.52, "guest_to_neighbours_A": {"Cu": [2.62, 2.62, 2.62, 2.63, 2.63, 2.63, 2.91, 2.91, 2.91], "C": [2.94, 2.98, 3.15, 3.21, 3.37, 3.4, 3.61, 3.67]}, "guest_Voronoi_volume_A3": 15.9, "largest_move_of_the_host_A": 0.17, "guest_Bader_charge_e": 1.55, "segregation_energy_eV": -0.52}}, {"form": "in place of Cu, 3.7 Å from the plane", "such_places_per_nm2": 4.56, "r²SCAN+rVV10": {"site_without_the_guest": {"neighbours": "12 Cu at a mean 2.51 Å", "Voronoi_volume_A3": 11.2}, "guest_to_neighbours_A": {"Cu": [2.55, 2.56, 2.56, 2.56, 2.56, 2.56, 2.56, 2.56, 2.56, 2.59, 2.6, 2.6]}, "guest_Voronoi_volume_A3": 12.0, "largest_move_of_the_host_A": 0.11, "guest_Bader_charge_e": 1.59, "segregation_energy_eV": -0.01}}, {"form": "in place of Cu, 3.7 Å from the plane (the tightest site)", "such_places_per_nm2": 4.56, "r²SCAN+rVV10": {"site_without_the_guest": {"neighbours": "12 Cu at a mean 2.51 Å", "Voronoi_volume_A3": 11.2}, "guest_to_neighbours_A": {"Cu": [2.55, 2.56, 2.56, 2.56, 2.56, 2.56, 2.56, 2.56, 2.56, 2.59, 2.59, 2.59]}, "guest_Voronoi_volume_A3": 12.0, "largest_move_of_the_host_A": 0.11, "guest_Bader_charge_e": 1.59, "segregation_energy_eV": -0.01}}], "lowest_form": {"segregation_energy_eV": {"r²SCAN+rVV10": -0.54, "rev-vdW-DF2": -0.47, "RPBE+D4": -1.09}, "agreement": "The methods agree on the sign. In r²SCAN+rVV10, rev-vdW-DF2 and RPBE+D4 the interface binds the guest. They span 0.62 eV, or 57% of the largest."}, "cohesion": {"method": "The cell is parted between its two materials by 13 Å of vacuum, with a dipole correction, and relaxed. The change in the work of separation is the guest's energy on the faces less that in its lowest form at the interface (Rice and Wang's measure), so a positive one strengthens it and a negative one embrittles it. This is ideal brittle parting, with no plasticity, and it matters only as far as the guest gathers there. r²SCAN+rVV10 relaxed 5 of the potential's forms on the faces. The two materials stay joined at the cell's second interface.", "lab_check": "This sort missed its lab check, of the sign of a guest's effect on adhesion. With the guest in the lowest form that counted on either face, r²SCAN (in some cases r²SCAN+rVV10) had the right sign in 12 of 13 cases where it lowers a measured adhesion, and in 6 of 11 where it raises one (3 of 11 before we found values on oxides' faces unsound, and stopped counting them). With the guest kept on the wire's face those were 9 of 13 and 9 of 11. Most of the measurements are loose, and a bare face can be far more reactive than a real one.", "with_the_guest_on_the_face_of_the_wire": {"form": "in place of Cu, 0.6 Å beyond the outermost plane of the face of Cu", "r²SCAN+rVV10": {"site_without_the_guest": {"neighbours": "9 Cu at a mean 2.51 Å"}, "guest_off_that_site_A": 0.61, "guest_to_neighbours_A": {"Cu": [2.63, 2.63, 2.63, 2.63, 2.63, 2.63, 2.97, 2.97, 2.97]}, "largest_move_of_the_host_A": 0.05, "guest_Bader_charge_e": 1.48, "change_in_work_function_eV": -0.26, "segregation_energy_eV": -0.69}, "change_in_work_of_separation_eV_per_guest": {"r²SCAN+rVV10": -0.15, "rev-vdW-DF2": -0.07, "RPBE+D4": -0.17}, "at_this_coverage": {"r²SCAN+rVV10": {"J_m2": -0.04, "percent_of_the_clean_work": -7.4}}, "agreement": "The methods agree on the sign. In r²SCAN+rVV10, rev-vdW-DF2 and RPBE+D4 it lowers the work of separation of the interface. They span 0.10 eV, or 59% of the largest."}, "with_the_guest_on_the_face_of_the_other_material": {"form": "added, 3.6 Å beyond the outermost plane of the face of C", "r²SCAN+rVV10": {"guest_to_neighbours_A": {"C": [3.8, 3.81, 3.88, 3.91, 3.97, 3.99, 4.41, 4.44, 4.55, 4.61, 4.71, 4.74]}, "largest_move_of_the_host_A": 0.05, "guest_Bader_charge_e": 0.06, "change_in_work_function_eV": 0.18, "segregation_energy_eV": 1.57}, "change_in_work_of_separation_eV_per_guest": {"r²SCAN+rVV10": 2.11, "rev-vdW-DF2": 1.82, "RPBE+D4": 1.52}, "at_this_coverage": {"r²SCAN+rVV10": {"J_m2": 0.51, "percent_of_the_clean_work": 104.8}}, "agreement": "The methods agree on the sign. In r²SCAN+rVV10, rev-vdW-DF2 and RPBE+D4 it raises the work of this parting, which isn't the easiest. They span 0.59 eV, or 28% of the largest."}}, "structure": {"about": "The lowest form at the interface, relaxed in r²SCAN+rVV10, in Å, from the guest outwards. The interface is normal to z.", "cell": [[7.552, 4.36, 0.0], [-7.552, 4.36, 0.0], [0.0, 0.0, 22.1]], "atoms": "Mg 0.00 0.00 0.00; Cu -1.28 2.22 -0.55; Cu 1.28 2.22 -0.55; Cu -1.29 -2.22 -0.55; Cu 1.29 -2.22 -0.55; Cu -2.57 -0.01 -0.55; Cu 2.57 -0.01 -0.55; C -0.38 0.11 2.78; Cu -1.25 0.72 -2.53; Cu 1.25 0.72 -2.53; Cu 0.00 -1.45 -2.53; C 0.98 0.45 2.79; C -0.77 -1.23 2.79; C -1.35 1.12 2.78; C 1.95 -0.56 2.79; C 1.36 1.79 2.78; C 0.20 -2.24 2.80; C 1.56 -1.90 2.79; C -0.96 2.46 2.78; C -2.13 -1.56 2.79; Cu 0.00 2.90 -2.57; Cu -2.51 -1.46 -2.57; Cu 2.52 -1.46 -2.57; C -2.71 0.79 2.78; C 0.39 2.80 2.78; C -3.09 -0.56 2.79; C 3.30 -0.22 2.79; Cu -3.77 2.17 -0.53; Cu 3.77 2.17 -0.54; Cu 0.00 -4.36 -0.53; C 2.72 2.13 2.79; C -0.19 -3.58 2.79; Cu -2.52 2.90 -2.58; Cu -3.78 0.73 -2.58; Cu 3.78 0.73 -2.58; C -2.51 -2.91 2.79; C 3.69 1.12 2.79; Cu 0.00 1.44 -4.59; Cu 1.25 -0.73 -4.60; Cu -1.26 -0.73 -4.60; C -3.67 1.79 2.78; Cu -5.03 0.00 -0.53; Cu 5.04 0.00 -0.54; C 4.27 -1.23 2.78; C -4.45 -0.89 2.78; Cu 2.51 1.44 -4.61; Cu -2.51 1.44 -4.61; Cu 0.00 -2.91 -4.61; Cu -5.03 -1.45 -2.58; C -5.03 1.46 2.78; Cu 1.26 3.63 -4.62; Cu -1.26 3.63 -4.62; Cu 3.77 -0.73 -4.62; Cu -3.78 -0.73 -4.62; C -5.42 0.11 2.78; C 0.97 0.43 6.04; C 0.58 -0.91 6.05; C 0.00 1.44 6.04; C -0.78 -1.24 6.05; C -1.36 1.11 6.04; C -1.74 -0.24 6.05; C 5.62 -0.89 2.78; C 2.32 0.77 6.05; C 1.55 -1.91 6.06; C 6.01 0.45 2.79; Cu 0.00 -0.01 -6.65; C 0.39 2.78 6.04; C -1.16 -2.58 6.06; C -2.32 2.11 6.05; C -3.10 -0.57 6.06; Cu -6.29 0.72 -2.58; Cu 6.30 0.72 -2.58; C 3.29 -0.24 6.06; C 2.90 -1.58 6.06; C 2.71 2.11 6.05; C 1.16 -3.25 6.06; Cu 5.03 1.45 -4.62; Cu -5.04 1.45 -4.62; C 1.74 3.12 6.05; C -0.19 -3.59 6.06; Cu -1.26 2.17 -6.66; Cu 1.26 2.17 -6.66; Cu -2.51 -0.01 -6.66; Cu 2.52 -0.01 -6.66; Cu 1.26 -2.18 -6.66; Cu -1.26 -2.18 -6.66; C -0.58 3.79 6.05; C -3.49 -1.91 6.06; C -3.68 1.78 6.06; C -4.07 0.43 6.06; C -6.77 -0.22 2.78; C 4.65 0.10 6.06; Cu -3.77 2.17 -6.66; Cu 3.77 2.17 -6.66; Cu 0.00 4.36 -6.66; C 5.03 1.44 6.06; C -5.42 0.10 6.06; C 5.62 -0.91 6.05; Cu -5.03 -0.01 -6.67; Cu 5.04 -0.01 -6.67; Cu -1.26 0.72 -8.71; Cu 1.26 0.72 -8.71; Cu 0.00 -1.46 -8.71; Cu 0.00 2.90 -8.71; Cu -2.52 -1.46 -8.71; Cu 2.52 -1.46 -8.71; Cu 0.00 -0.01 9.32; Cu -2.51 2.90 -8.71; Cu 2.52 2.90 -8.71; Cu -3.77 0.72 -8.71; Cu 3.78 0.72 -8.71; Cu -1.26 2.17 9.32; Cu -2.52 -0.02 9.32; Cu -1.26 -2.19 9.31; Cu 1.26 2.17 9.32; Cu 2.52 -0.01 9.32; Cu 1.26 -2.19 9.31; Cu 3.78 2.17 9.31; Cu 0.00 4.35 9.32; Cu -3.78 2.17 9.31; Cu 5.03 -0.01 9.31; Cu -5.04 -0.01 9.31; Cu -6.29 0.72 -8.71; Cu 6.30 0.72 -8.71; Cu 0.00 1.44 -10.75; Cu 1.26 -0.74 -10.75; Cu -1.26 -0.74 -10.75; Cu 2.52 1.44 -10.75; Cu -2.52 1.44 -10.75; Cu 0.00 -2.92 -10.76; Cu 1.26 3.62 -10.75; Cu -1.26 3.62 -10.75; Cu 3.78 -0.74 -10.75; Cu -3.78 -0.74 -10.76; Cu -5.04 1.44 -10.75; Cu 5.03 1.44 -10.76"}, "notes_on_the_results": {"doubts": ["In RPBE+D4, at the interface, the program questioned a state or an energy (dispersion_reference_change)."]}, "run_times": ["r²SCAN+rVV10 stresses of the perfect crystal, for its lattice, in the DFT code (1 atoms): 5 s on 16 vCPUs (AMD EPYC).", "relaxations with the learned potential PET-MAD, which propose the guest's sites, 3 runs (108 to 136 atoms): 116 to 218 s each on 16 vCPUs (AMD EPYC, Intel Xeon).", "r²SCAN+rVV10 relaxation, 19 runs (108 to 137 atoms): 95 to 4,027 s each on 8 vCPUs (AMD EPYC, Intel Xeon).", "r²SCAN+rVV10 single point, with a search for lower electronic states, in the DFT code, 10 runs (108 to 136 atoms): 357 to 1,458 s each on 16 vCPUs (AMD EPYC, Intel Xeon).", "rev-vdW-DF2 stresses of the perfect crystal, for its lattice, in the DFT code (1 atoms): 6 s on 16 vCPUs (AMD EPYC).", "rev-vdW-DF2 single point, with a search for lower electronic states, in the DFT code, 2 runs (108 atoms): 392 to 500 s each on 8 vCPUs (AMD EPYC).", "RPBE+D4 stresses of the perfect crystal, for its lattice, in the DFT code (1 atoms): 6 s on 16 vCPUs (AMD EPYC).", "RPBE+D4 single point, with a search for lower electronic states, in the DFT code, 2 runs (108 atoms): 452 to 543 s each on 8 vCPUs (AMD EPYC).", "rev-vdW-DF2 single point, with a search for lower electronic states, in the DFT code, 2 runs (136 atoms): 227 to 865 s each on 16 vCPUs (AMD EPYC, Intel Xeon).", "RPBE+D4 single point, with a search for lower electronic states, in the DFT code, 2 runs (136 atoms): 257 to 350 s each on 16 vCPUs (AMD EPYC, Intel Xeon).", "r²SCAN+rVV10 single point, with a search for lower electronic states, in the DFT code, 2 runs (136 to 137 atoms): 45 to 77 s each on one H100.", "rev-vdW-DF2 single point, with a search for lower electronic states, in the DFT code, 2 runs (136 to 137 atoms): 28 to 31 s each on one H100.", "rev-vdW-DF2 single point, with a search for lower electronic states, in the DFT code (136 atoms): 24 s on one H200.", "RPBE+D4 single point, with a search for lower electronic states, in the DFT code, 2 runs (136 to 137 atoms): 26 to 36 s each on one H100.", "RPBE+D4 single point, with a search for lower electronic states, in the DFT code (136 atoms): 29 s on one H200."]}